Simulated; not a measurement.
{"material": "Ca(111) on VB(101) (CrB structure)", "family": "metal films on borides", "design": {"metal": "Ca(111)", "substrate": "VB(101)"}, "interface": "Ca(111) on VB(101) (CrB structure)", "metal_structure": "fcc", "model": "A clean film on a clean face, at 0 K. It is strained to a common cell with at least six of its atoms to a layer, and never to a smaller one or a multiple of that, even where the two lattices match, so it usually meets the face at many different sites. The work of adhesion is the work to part them, or twice the metal's surface energy if that is less. The contact angle follows from it by the Young–Dupré equation.", "method": "r²SCAN+rVV10 with PAW at 450 eV, in the DFT code. The learned potential PET-MAD searched for the face's reconstruction and the film's placing, and DFT relaxed the lowest that it found, with the ceramic's lower half held and the film's outer layers rigid. There is no dipole correction. Each material's crystal and surface energy, and an insulator's band edges, were calculated once beforehand, and aren't among this design's timed runs.", "check_against_measurements": {"summary": "The work of adhesion was compared with published wetting, mostly read at second hand (Samsonov 1973, Passerone 2006 and 2007, and others). Nearly all is of liquid drops, whose works were divided by 0.78, the median ratio of the liquids' measured tensions to the calculated surface energies. On 18 pairs, changes were 1.21 J/m² off, against 1.36 for predicting none. All 18 were calculated to wet fully, though 13 were measured at over 90°, perhaps on oxidised faces. Each value is then twice the metal's surface energy, whatever the substrate. With one disputed pair, Cu on TiB₂, the method is no better than predicting no change. The height is unchecked. Those pairs are all on TiB₂, ZrB₂ and HfB₂, so the other borides are unchecked, as are films of Sb, Bi and compounds.", "properties": {"work of adhesion": {"bar": "missed, with an error in a change of 1.21 J/m² where at most 0.45 was allowed, and 55% of signs right where 80% were needed", "least_change_taken_as_resolved": "1.3 J/m²"}}}, "work_of_adhesion_J_per_m2": 1.12, "work_to_part_J_per_m2": 2.27, "work_to_part_before_sides_relax_J_per_m2": 2.46, "work_to_part_by_PET_MAD_J_per_m2": 2.07, "given_back_as_sides_relax_J_per_m2": {"film": 0.15, "ceramic": 0.05}, "contact_angle_degrees": 0, "metal_surface_energy_J_per_m2": 0.56, "ceramic_surface_energy_mean_of_both_faces_J_per_m2": 3.91, "first_layer_above_highest_ceramic_atom_angstrom": 2.13, "first_layer_to_nearest_ceramic_atom": {"Ca–V": {"least_angstrom": 2.87, "mean_angstrom": 2.99, "film_atoms": 8, "film_atoms_near_the_least": 6, "near_means_within_angstrom": 0.35}, "Ca–B": {"least_angstrom": 2.54, "mean_angstrom": 2.71, "film_atoms": 8, "film_atoms_near_the_least": 8, "near_means_within_angstrom": 0.35}}, "in_the_top_angstrom_of_a_cell_of_the_bare_face": "4 B and 2 V", "area_angstrom2": 101.4, "film_principal_strains": [0.0187, -0.0666], "angle_as_laid_between_film_shortest_in_plane_bond_and_face_shortest_repeat_degrees": 32.2, "k_mesh": [3, 2, 1], "crystals": ["VB is indexed in Cmcm, with a = 3.025 Å, b = 7.993 Å, c = 2.954 Å, as DFT relaxed it. It started from the Crystallography Open Database's entry 2107291, which PET-MAD relaxed first."], "structure_relaxed_by_PET_MAD": {"cell_angstrom": [[0.0, 7.993, 0.0], [-12.685, 0.0, 0.0], [0.0, 0.0, 30.381]], "elements": ["V", "V", "V", "V", "V", "V", "B", "B", "B", "B", "B", "B", "V", "V", "V", "V", "V", "V", "B", "B", "B", "B", "B", "B", "V", "V", "V", "V", "V", "V", "B", "B", "B", "B", "B", "B", "V", "V", "V", "V", "V", "V", "B", "B", "B", "B", "B", "B", "V", "V", "V", "B", "B", "B", "V", "V", "V", "B", "B", "B", "V", "V", "V", "V", "V", "V", "B", "B", "B", "B", "B", "B", "V", "V", "V", "V", "V", "V", "B", "B", "B", "B", "B", "B", "V", "V", "V", "V", "V", "V", "B", "B", "B", "B", "B", "B", "Ca", "Ca", "Ca", "Ca", "Ca", "Ca", "Ca", "Ca", "Ca", "Ca", "Ca", "Ca", "Ca", "Ca", "Ca", "Ca", "Ca", "Ca", "Ca", "Ca", "Ca", "Ca", "Ca", "Ca", "Ca", "Ca", "Ca", "Ca", "Ca", "Ca", "Ca", "Ca"], "positions_angstrom": [[-7.904, 5.207, 5.536], [-3.676, 5.207, 5.536], [-12.132, 5.207, 5.536], [-5.79, 6.782, 5.536], [-1.561, 6.782, 5.536], [-10.018, 6.782, 5.536], [-7.862, 7.44, 5.5], [-3.634, 7.44, 5.5], [-12.09, 7.44, 5.5], [-5.748, 4.549, 5.5], [-1.52, 4.549, 5.5], [-9.977, 4.549, 5.5], [-6.819, 1.156, 6.544], [-2.591, 1.156, 6.544], [-11.048, 1.156, 6.544], [-4.705, 2.84, 6.545], [-0.477, 2.84, 6.545], [-8.934, 2.84, 6.545], [-6.813, 3.463, 6.384], [-2.584, 3.463, 6.384], [-11.041, 3.463, 6.384], [-4.698, 0.533, 6.384], [-0.47, 0.533, 6.384], [-8.927, 0.533, 6.384], [-5.725, 5.187, 7.592], [-1.497, 5.187, 7.592], [-9.954, 5.187, 7.592], [-7.839, 6.803, 7.592], [-3.611, 6.803, 7.592], [-12.068, 6.803, 7.592], [-5.718, 7.508, 7.57], [-1.49, 7.508, 7.57], [-9.947, 7.508, 7.57], [-7.833, 4.482, 7.57], [-3.604, 4.482, 7.57], [-12.061, 4.482, 7.57], [-4.645, 1.181, 8.627], [-0.416, 1.181, 8.627], [-8.873, 1.181, 8.627], [-6.759, 2.816, 8.627], [-2.53, 2.816, 8.627], [-10.987, 2.816, 8.627], [-4.645, 3.495, 8.627], [-0.416, 3.495, 8.627], [-8.873, 3.495, 8.627], [-6.759, 0.502, 8.627], [-2.53, 0.502, 8.627], [-10.987, 0.502, 8.627], [-7.79, 5.189, 9.711], [-3.557, 5.17, 9.718], [-12.016, 5.18, 9.712], [-7.787, 7.498, 9.701], [-3.558, 7.481, 9.71], [-12.015, 7.493, 9.69], [-5.674, 6.811, 9.713], [-1.447, 6.802, 9.711], [-9.899, 6.821, 9.718], [-5.673, 4.498, 9.691], [-1.445, 4.493, 9.701], [-9.9, 4.51, 9.71], [-6.696, 1.18, 10.759], [-2.474, 1.174, 10.737], [-10.926, 1.189, 10.747], [-4.583, 2.81, 10.751], [-0.353, 2.818, 10.76], [-8.816, 2.824, 10.738], [-6.714, 3.508, 10.733], [-2.483, 3.492, 10.752], [-10.943, 3.517, 10.759], [-4.6, 0.481, 10.76], [-0.372, 0.489, 10.733], [-8.826, 0.507, 10.751], [-5.597, 5.141, 11.747], [-1.396, 5.131, 11.786], [-9.849, 5.18, 11.819], [-7.739, 6.863, 11.785], [-3.505, 6.814, 11.82], [-11.938, 6.852, 11.747], [-5.627, 7.465, 11.948], [-1.38, 7.422, 11.953], [-9.835, 7.505, 11.965], [-7.724, 4.572, 11.955], [-3.492, 4.489, 11.965], [-11.97, 4.528, 11.945], [-4.516, 1.188, 12.81], [-0.308, 1.163, 12.756], [-8.738, 1.283, 12.772], [-6.651, 2.839, 12.758], [-2.395, 2.72, 12.775], [-10.86, 2.814, 12.81], [-4.569, 3.417, 12.882], [-0.318, 3.431, 12.928], [-8.775, 3.473, 12.798], [-6.661, 0.572, 12.927], [-2.428, 0.529, 12.801], [-10.91, 0.587, 12.878], [-6.115, 6.255, 14.409], [-15.879, 4.311, 14.97], [-12.463, 5.749, 14.41], [-9.082, 3.862, 15.276], [-6.079, 9.855, 15.406], [-15.427, 8.139, 15.281], [-12.432, 10.147, 15.408], [-9.538, 7.688, 14.964], [-6.626, 7.964, 18.48], [-16.157, 6.042, 18.465], [-12.94, 7.96, 18.428], [-9.814, 5.99, 18.462], [-6.597, 4.073, 18.425], [-16.105, 10.055, 18.494], [-12.968, 4.071, 18.479], [-9.766, 9.975, 18.496], [-7.296, 10.018, 21.677], [-4.124, 8.02, 21.677], [-13.638, 10.018, 21.677], [-10.467, 8.02, 21.677], [-7.296, 6.022, 21.677], [-4.124, 4.024, 21.677], [-13.638, 6.022, 21.677], [-10.467, 4.024, 21.677], [-5.181, 6.022, 24.881], [-14.695, 4.024, 24.881], [-11.524, 6.022, 24.881], [-8.352, 4.024, 24.881], [-5.181, 10.018, 24.881], [-14.695, 8.02, 24.881], [-11.524, 10.018, 24.881], [-8.352, 8.02, 24.881]]}, "structure_relaxed_by_DFT": {"cell_angstrom": [[0.0, 7.993, 0.0], [-12.685, 0.0, 0.0], [0.0, 0.0, 30.381]], "elements": ["V", "V", "V", "V", "V", "V", "B", "B", "B", "B", "B", "B", "V", "V", "V", "V", "V", "V", "B", "B", "B", "B", "B", "B", "V", "V", "V", "V", "V", "V", "B", "B", "B", "B", "B", "B", "V", "V", "V", "V", "V", "V", "B", "B", "B", "B", "B", "B", "V", "V", "V", "B", "B", "B", "V", "V", "V", "B", "B", "B", "V", "V", "V", "V", "V", "V", "B", "B", "B", "B", "B", "B", "V", "V", "V", "V", "V", "V", "B", "B", "B", "B", "B", "B", "V", "V", "V", "V", "V", "V", "B", "B", "B", "B", "B", "B", "Ca", "Ca", "Ca", "Ca", "Ca", "Ca", "Ca", "Ca", "Ca", "Ca", "Ca", "Ca", "Ca", "Ca", "Ca", "Ca", "Ca", "Ca", "Ca", "Ca", "Ca", "Ca", "Ca", "Ca", "Ca", "Ca", "Ca", "Ca", "Ca", "Ca", "Ca", "Ca"], "positions_angstrom": [[-7.904, 5.207, 5.536], [-3.676, 5.207, 5.536], [-12.132, 5.207, 5.536], [-5.79, 6.782, 5.536], [-1.561, 6.782, 5.536], [-10.018, 6.782, 5.536], [-7.862, 7.44, 5.5], [-3.634, 7.44, 5.5], [-12.09, 7.44, 5.5], [-5.748, 4.549, 5.5], [-1.52, 4.549, 5.5], [-9.977, 4.549, 5.5], [-6.819, 1.156, 6.544], [-2.591, 1.156, 6.544], [-11.048, 1.156, 6.544], [-4.705, 2.84, 6.545], [-0.477, 2.84, 6.545], [-8.934, 2.84, 6.545], [-6.813, 3.463, 6.384], [-2.584, 3.463, 6.384], [-11.041, 3.463, 6.384], [-4.698, 0.533, 6.384], [-0.47, 0.533, 6.384], [-8.927, 0.533, 6.384], [-5.725, 5.187, 7.592], [-1.497, 5.187, 7.592], [-9.954, 5.187, 7.592], [-7.839, 6.803, 7.592], [-3.611, 6.803, 7.592], [-12.068, 6.803, 7.592], [-5.718, 7.508, 7.57], [-1.49, 7.508, 7.57], [-9.947, 7.508, 7.57], [-7.833, 4.482, 7.57], [-3.604, 4.482, 7.57], [-12.061, 4.482, 7.57], [-4.645, 1.181, 8.627], [-0.416, 1.181, 8.627], [-8.873, 1.181, 8.627], [-6.759, 2.816, 8.627], [-2.53, 2.816, 8.627], [-10.987, 2.816, 8.627], [-4.645, 3.495, 8.627], [-0.416, 3.495, 8.627], [-8.873, 3.495, 8.627], [-6.759, 0.502, 8.627], [-2.53, 0.502, 8.627], [-10.987, 0.502, 8.627], [-7.792, 5.18, 9.708], [-3.558, 5.166, 9.715], [-12.018, 5.176, 9.709], [-7.79, 7.5, 9.702], [-3.561, 7.485, 9.709], [-12.016, 7.498, 9.689], [-5.675, 6.814, 9.709], [-1.449, 6.811, 9.708], [-9.901, 6.825, 9.715], [-5.673, 4.492, 9.689], [-1.448, 4.49, 9.702], [-9.903, 4.506, 9.708], [-6.7, 1.186, 10.737], [-2.476, 1.18, 10.715], [-10.925, 1.196, 10.729], [-4.583, 2.801, 10.729], [-0.357, 2.811, 10.738], [-8.818, 2.817, 10.714], [-6.714, 3.505, 10.726], [-2.486, 3.489, 10.748], [-10.944, 3.518, 10.752], [-4.601, 0.479, 10.751], [-0.372, 0.492, 10.727], [-8.829, 0.508, 10.748], [-5.61, 5.134, 11.738], [-1.408, 5.121, 11.775], [-9.858, 5.164, 11.806], [-7.751, 6.869, 11.776], [-3.515, 6.826, 11.807], [-11.952, 6.856, 11.737], [-5.635, 7.453, 11.956], [-1.389, 7.414, 11.956], [-9.848, 7.483, 11.982], [-7.732, 4.577, 11.956], [-3.506, 4.508, 11.983], [-11.978, 4.538, 11.956], [-4.516, 1.185, 12.788], [-0.302, 1.163, 12.754], [-8.731, 1.269, 12.774], [-6.645, 2.834, 12.753], [-2.389, 2.729, 12.775], [-10.858, 2.812, 12.788], [-4.564, 3.401, 12.86], [-0.31, 3.41, 12.9], [-8.778, 3.454, 12.785], [-6.653, 0.588, 12.9], [-2.436, 0.543, 12.786], [-10.906, 0.595, 12.86], [-6.176, 6.3, 14.421], [-15.986, 4.313, 15.011], [-12.52, 5.703, 14.417], [-9.073, 3.888, 15.27], [-6.09, 9.847, 15.394], [-15.416, 8.12, 15.275], [-12.435, 10.152, 15.396], [-9.645, 7.695, 15.019], [-6.627, 7.946, 18.421], [-16.15, 6.051, 18.437], [-12.932, 7.953, 18.389], [-9.805, 5.976, 18.438], [-6.59, 4.074, 18.384], [-16.098, 10.064, 18.437], [-12.97, 4.085, 18.413], [-9.757, 9.958, 18.439], [-7.31, 10.015, 21.634], [-4.139, 8.017, 21.634], [-13.653, 10.015, 21.634], [-10.482, 8.017, 21.634], [-7.31, 6.019, 21.634], [-4.139, 4.02, 21.634], [-13.653, 6.019, 21.634], [-10.482, 4.02, 21.634], [-5.196, 6.019, 24.837], [-14.71, 4.02, 24.837], [-11.539, 6.019, 24.837], [-8.367, 4.02, 24.837], [-5.196, 10.015, 24.837], [-14.71, 8.017, 24.837], [-11.539, 10.015, 24.837], [-8.367, 8.017, 24.837]]}, "work_of_adhesion_is_capped": "The calculated work to part is larger than the metal's own work of cohesion, so the work of adhesion is the latter. The work to part is the interface's, and a margin of under about 0.1 J/m² doesn't settle which would break first.", "run_times": ["search of a film's placings with PET-MAD (128 atoms): 118 s on 16 vCPUs (AMD EPYC).", "r²SCAN+rVV10 relaxation of a slab, 5 runs (32 to 128 atoms): 17 to 157 s each on 16 vCPUs (AMD EPYC, Intel Xeon)."]}